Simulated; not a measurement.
{"material": "amorphous Bi₅₆Zr₂₇Zn₁₇ oxide", "family": "optical oxide films and glasses", "design": {"base": "Bi", "second": "Zn", "second_percent": 17, "third": "Zr", "third_percent": 27, "fourth": null, "fourth_percent": 0}, "nominal_atomic_percent": {"Bi": 21.96, "O": 60.78, "Zn": 6.67, "Zr": 10.59}, "method": "One cell of this glass, which learned potentials quenched from the melt and DFT then relaxed. One cell's values scatter about the glass's. Springs kept the hot anions from pairing. So fast a quench leaves more disorder than a real glass has, and the composition may really crystallise or unmix. VASP then calculated the cells in r²SCAN+rVV10 at one k-point, without spin. A cell counts as relaxed if no force is over 0.15 eV/Å. A learned potential proposes how the ions follow a strain or a field, and directions in which it slides are pinned. That can leave one cell's modulus a fifth too high. The moduli are Voigt's averages, an upper bound. Neighbours are counted within 1.32 times the cation's usual distance to its three nearest anions, and their means are over the cations. The mean bond length averages each kind of bond's median. The formation energy is from the elements' crystals and molecules, whose runs had their own cutoff and k-meshes, with no correction. The electrons' responses are plain r²SCAN's. The spectrum is of independent electrons on a finer mesh, with the empty bands raised by HSE06's shift. Tauc's line is fitted where α is 30,000 to 200,000 per cm, and no gap is given where it ends well below the cells' lowest transitions. The index is at 633 nm, from ε∞ in a finite field, with that spectrum's dispersion.", "check_against_measurements": {"summary": "Against measurements on dense films and bulk glasses of oxides and oxynitrides, this method's mean error, and its root-mean-square error in a change, were: density 1% low and 5% (45 cases); Young's modulus 18% low and 21% (29 cases); index 1% high and 3% (34 cases); dielectric constant κ 3% low and 37% (76 cases); Tauc gap 13% low and 23% (31 cases, and 1 with no value). Over amorphous materials of all sorts, they were 1% high and 2% for 50 bond lengths, and 1% high and 13% for 53 coordination numbers. No formation energy or thermal conductivity was compared.", "properties": {"density": {"bar": "met", "least_change_taken_as_resolved": "12%"}, "Young's modulus": {"bar": "missed, with an error in a change of 21% (23% among films), against a bar of 11% and 64% for predicting no change", "least_change_taken_as_resolved": "26%"}, "refractive index": {"bar": "missed, with an error in a change of 4.1% among films, against a bar of 3.5% and 19% for predicting no change", "least_change_taken_as_resolved": "7%"}, "dielectric constant κ": {"bar": "missed, with an error in a change of 37% (45% among films), against a bar of 15% and 90% for predicting no change", "least_change_taken_as_resolved": "57%"}, "Tauc gap": {"bar": "missed, with an error in a change of 23%, against a bar of 9% and 39% for predicting no change", "least_change_taken_as_resolved": "26%"}, "mean bond length": {"bar": "missed, with an error in a change of 2.7% among films, against a bar of 2% and 22% for predicting no change", "least_change_taken_as_resolved": "4%"}, "mean coordination number": {"bar": "missed, with an error in a change of 13% (15% among films), against a bar of 10% and 69% for predicting no change", "least_change_taken_as_resolved": "17%"}}}, "atoms_in_the_cell": {"Bi": 22, "O": 61, "Zn": 6, "Zr": 11}, "density_g_per_cm3": 7.225, "youngs_modulus_gpa": 65.026, "mean_coordination": 5.256, "mean_bond_length_angstrom": 2.199, "formation_energy_ev_per_atom": -2.074, "bulk_modulus_gpa": 47.399, "shear_modulus_gpa": 25.574, "failures": [], "structure_from_the_learned_potential": {"cubic_cell_side_angstrom": 11.843, "positions_angstrom": {"Bi": [[4.905, 7.852, 0.943], [8.715, 5.653, 4.436], [11.634, 11.257, 11.828], [10.731, 5.178, 9.737], [8.563, 0.093, 4.676], [1.66, 11.518, 7.941], [7.2, 2.635, 11.219], [6.963, 8.115, 6.482], [5.144, 6.19, 9.327], [8.98, 0.065, 8.58], [0.657, 2.635, 0.49], [10.38, 8.925, 9.39], [5.523, 2.018, 2.733], [3.787, 4.313, 0.546], [2.51, 3.288, 4.629], [0.105, 1.107, 3.826], [10.273, 8.759, 2.296], [2.899, 11.279, 2.349], [4.615, 2.163, 8.339], [10.553, 9.082, 6.019], [8.293, 6.635, 0.247], [2.68, 6.638, 3.751]], "O": [[4.596, 8.094, 10.182], [9.874, 10.933, 1.263], [8.174, 1.359, 6.343], [2.854, 9.242, 8.123], [10.963, 1.415, 11.744], [9.893, 6.805, 5.779], [2.009, 11.263, 9.996], [3.701, 3.002, 2.873], [1.244, 6.398, 1.994], [0.554, 2.937, 2.752], [2.757, 8.851, 0.316], [6.409, 3.32, 7.668], [10.113, 6.535, 2.414], [3.808, 4.095, 8.635], [6.271, 9.483, 0.336], [5.91, 3.495, 1.245], [6.102, 9.168, 8.051], [7.995, 4.371, 6.013], [5.192, 8.906, 5.556], [2.917, 6.413, 8.475], [6.83, 6.724, 1.765], [4.739, 11.634, 4.026], [4.242, 0.718, 1.32], [5.298, 2.118, 10.519], [10.516, 4.603, 4.36], [1.271, 4.362, 6.857], [11.61, 6.424, 8.248], [8.883, 8.589, 0.727], [3.733, 5.121, 5.205], [10.37, 1.643, 8.007], [11.28, 6.629, 11.137], [10.428, 4.126, 7.277], [5.241, 5.334, 11.251], [1.127, 5.234, 4.255], [7.065, 0.748, 0.339], [6.319, 4.096, 3.982], [8.146, 1.999, 9.295], [10.648, 11.014, 9.636], [7.278, 7.45, 10.365], [7.288, 10.646, 2.632], [10.321, 11.202, 5.491], [4.802, 10.733, 10.264], [1.111, 0.361, 1.576], [4.378, 2.546, 5.881], [8.003, 10.521, 10.396], [3.671, 11.58, 7.076], [2.35, 5.731, 11.32], [1.254, 8.328, 10.028], [4.657, 8.883, 2.769], [11.799, 9.264, 7.764], [4.047, 5.765, 2.2], [1.923, 1.765, 8.217], [7.478, 10.257, 5.285], [0.507, 3.861, 9.591], [0.361, 2.016, 5.702], [1.03, 7.217, 6.065], [9.148, 9.155, 7.626], [0.049, 8.818, 1.084], [2.178, 0.572, 4.127], [5.859, 6.174, 6.66], [11.164, 4.224, 0.799]], "Zn": [[2.174, 4.832, 9.601], [4.436, 9.808, 7.126], [5.977, 5.156, 2.465], [3.795, 0.677, 5.443], [3.055, 5.146, 7.018], [5.062, 0.363, 11.446]], "Zr": [[11.611, 5.552, 6.089], [1.153, 7.353, 0.073], [5.83, 4.314, 5.917], [6.387, 9.336, 10.091], [1.441, 7.743, 7.993], [3.036, 9.545, 10.266], [5.828, 10.014, 3.902], [11.577, 5.088, 2.559], [7.906, 10.717, 0.719], [8.594, 2.957, 7.394], [0.224, 2.698, 7.601]]}}, "structure_relaxed_by_dft": {"cubic_cell_side_angstrom": 11.7, "positions_angstrom": {"Bi": [[4.846, 7.675, 0.887], [8.534, 5.558, 4.316], [11.507, 11.094, 11.656], [10.564, 5.066, 9.747], [8.433, 0.057, 4.497], [1.603, 11.356, 7.849], [7.099, 2.705, 11.079], [6.983, 8.029, 6.416], [5.169, 6.069, 9.192], [8.849, 11.691, 8.472], [0.673, 2.599, 0.349], [10.271, 8.718, 9.297], [5.482, 1.897, 2.726], [3.779, 4.172, 0.553], [2.413, 3.274, 4.546], [0.022, 1.1, 3.732], [10.129, 8.721, 2.328], [2.81, 11.072, 2.315], [4.506, 2.062, 8.241], [10.507, 8.942, 5.887], [8.287, 6.531, 0.333], [2.656, 6.621, 3.73]], "O": [[4.567, 7.997, 10.046], [9.768, 10.842, 1.384], [8.098, 1.298, 6.237], [2.787, 9.175, 8.016], [10.787, 1.397, 11.516], [9.76, 6.754, 5.634], [1.939, 11.172, 9.939], [3.658, 2.924, 2.806], [1.195, 6.318, 1.981], [0.565, 2.985, 2.629], [2.739, 8.748, 0.312], [6.344, 3.254, 7.621], [9.887, 6.415, 2.31], [3.787, 4.052, 8.538], [6.184, 9.404, 0.35], [5.873, 3.436, 1.27], [6.109, 9.164, 7.934], [7.898, 4.364, 6.002], [5.125, 8.734, 5.495], [2.92, 6.377, 8.384], [6.778, 6.696, 1.851], [4.652, 11.45, 3.983], [4.211, 0.642, 1.321], [5.152, 2.173, 10.458], [10.338, 4.473, 4.266], [1.268, 4.368, 6.808], [11.399, 6.38, 8.211], [8.817, 8.542, 0.673], [3.695, 5.096, 5.106], [10.287, 1.576, 7.917], [11.012, 6.678, 11.063], [10.309, 4.086, 7.227], [5.265, 5.266, 11.188], [1.062, 5.184, 4.217], [6.991, 0.817, 0.381], [6.323, 4.002, 3.959], [8.059, 1.934, 9.204], [10.542, 10.846, 9.532], [7.269, 7.347, 10.195], [7.189, 10.543, 2.635], [10.323, 11.053, 5.092], [4.756, 10.637, 10.074], [1.093, 0.423, 1.519], [4.308, 2.524, 5.849], [7.932, 10.448, 10.289], [3.634, 11.461, 7.009], [2.316, 5.69, 11.203], [1.162, 8.282, 9.917], [4.493, 8.704, 2.745], [11.68, 9.2, 7.672], [3.989, 5.692, 2.186], [1.972, 1.781, 8.144], [7.467, 9.99, 5.184], [0.521, 3.781, 9.547], [0.363, 2.057, 5.603], [0.931, 7.199, 5.96], [9.044, 9.009, 7.475], [0.139, 8.789, 1.21], [2.075, 0.502, 4.092], [5.729, 6.079, 6.687], [11.011, 4.227, 0.623]], "Zn": [[2.187, 4.777, 9.494], [4.408, 9.696, 7.043], [5.9, 5.097, 2.48], [3.674, 0.677, 5.36], [3.076, 5.097, 6.933], [5.008, 0.371, 11.295]], "Zr": [[11.411, 5.464, 5.989], [1.127, 7.288, 0.098], [5.757, 4.24, 5.888], [6.358, 9.201, 9.973], [1.397, 7.628, 7.904], [3.018, 9.459, 10.131], [5.71, 9.809, 3.841], [11.416, 4.989, 2.482], [7.823, 10.642, 0.718], [8.489, 2.886, 7.318], [0.244, 2.667, 7.537]]}}, "run_times": ["melt and quench on the learned potential PET-MAD-S 1.6 (with VASP's single points, to correct its pressure), 6 runs (99 to 102 atoms): 5,942 to 11,478 s each on 4 vCPUs (AMD EPYC).", "r²SCAN+rVV10 relaxation in VASP, 6 runs (99 to 102 atoms): 1,097 to 6,025 s each on 16 vCPUs (AMD EPYC, Intel Xeon).", "r²SCAN response to a field in VASP, with no result: 10,721 s on 16 vCPUs (Intel Xeon).", "r²SCAN+rVV10 elastic constants in VASP, 6 runs (99 to 102 atoms): 2,297 to 3,053 s each on 16 vCPUs (AMD EPYC, Intel Xeon).", "HSE06 levels in VASP, 4 runs (99 to 102 atoms): 313 to 421 s each on 16 vCPUs (AMD EPYC, Intel Xeon).", "r²SCAN optical spectrum in VASP, 4 runs (99 to 102 atoms): 698 to 1,124 s each on 16 vCPUs (AMD EPYC).", "r²SCAN response to a field in VASP, 3 runs (99 to 100 atoms): 2,846 to 5,604 s each on 16 vCPUs (AMD EPYC).", "a step, with no result, 3 runs: 2,965 to 10,189 s each on 16 vCPUs (AMD EPYC, Intel Xeon).", "r²SCAN+rVV10 force constants in VASP, 2 runs (99 to 100 atoms): 1,269 to 1,494 s each on 16 vCPUs (AMD EPYC, Intel Xeon)."]}